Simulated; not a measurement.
{"formula": "CuNiMnTe3", "space_group": "P2_1/m", "property": "relaxed structure and formation energy", "method": {"name": "r²SCAN+rVV10", "program": "dft", "known_error": "On layered crystals in our tests, it missed measured formation enthalpies by 0.08 eV per atom and volumes by 1.9% on average. Its competing phases and elements may have used any of our builds. Put on one zero, their energies agreed within 0.13 meV per atom in nine of ten, but about one magnetic run in fifty ended in another state."}, "notes": ["A learned potential took the relaxation's first steps, and DFT finished it. No distortion of lower symmetry was looked for, except any that an order of spins or orbitals brings, so the crystal may be unstable against one.", "The values with spin–orbit coupling rest on a further run, with no atom moved and the spins started along c. All the others leave it out.", "The hull is built from a list of measured and predicted phases of these elements, in the same method. Most of those were relaxed by a learned potential and then loosely by DFT, which in a few left the potential's cell as it was.", "In our tests the cohesive energies of 22 transition metals missed by 0.4 eV per atom on average, and a compound carries its elements' errors in proportion.", "The states at the Fermi level are averaged over about 0.1 eV.", "A label such as Te1 counts that element's sites, in the structure's order.", "Our list of phases has no other structure of this formula, so none was compared.", "r²SCAN+rVV10 can give a metal moments that are too large, or that the real one lacks, and can choose the wrong order."], "values": {"formation_energy_eV_per_atom": -0.272, "energy_above_hull_meV_per_atom": 39, "cohesive_energy_eV_per_atom": 3.61, "band_gap_eV": 0.0, "states_at_fermi_level_per_eV_per_atom": 0.43, "unenhanced_sommerfeld_coefficient_mJ_per_K2_per_mol_of_atoms": 1.01, "density_g_per_cm3": 6.79, "volume_Å3_per_atom": 22.82, "magnetic_order": "ferrimagnetic", "kind_of_order_is_decided_in_this_method": true, "net_moment_μB_per_formula_unit": 2.95, "formation_energy_with_spin_orbit_eV_per_atom": -0.269, "band_gap_with_spin_orbit_eV": 0.0, "states_at_fermi_level_with_spin_orbit_per_eV_per_atom": 0.42, "dimensions_of_bonding": 2, "is_polar": false, "nearest_neighbours_Å": {"Ni–Te": 2.5, "Cu–Te": 2.59, "Ni–Mn": 2.68}, "neighbours": {"Cu": "4 Te (3 at 2.59 and 1 at 2.60 Å), 2 Cu at 2.67 Å and 2 Mn at 2.95 Å [CuTe₄ tetrahedron, angles 95 to 118°]", "Ni": "4 Te (3 at 2.50 and 1 at 2.57 Å), 2 Ni at 2.57 Å and 3 Mn (1 at 2.68 and 2 at 2.71 Å) [NiTe₄ tetrahedron, angles 99 to 119°]", "Mn": "3 Ni (1 at 2.68 and 2 at 2.71 Å), 5 Te (1 at 2.70, 2 at 2.74 and 2 at 2.90 Å) and 2 Cu at 2.95 Å [1 more Te at 3.52 Å]", "Te1": "3 Cu at 2.59 Å and 1 Mn at 2.70 Å", "Te2": "3 Ni (2 at 2.50 and 1 at 2.57 Å) and 2 Mn at 2.90 Å", "Te3": "1 Ni at 2.50 Å, 1 Cu at 2.60 Å and 2 Mn at 2.74 Å"}, "shortest_distances_of_other_pairs_Å": {"Mn–Mn": 3.81}, "lowest_mixture_of_other_formulas": [{"formula": "NiTe2", "space_group": "P-3m1", "share_of_atoms": 0.5, "formation_energy_eV_per_atom": -0.245, "structure_is_from": "the Materials Project"}, {"formula": "MnTe", "space_group": "P4/nmm", "share_of_atoms": 0.333, "formation_energy_eV_per_atom": -0.568, "structure_is_from": "our own calculations"}, {"formula": "Cu", "share_of_atoms": 0.167}], "energy_above_that_mixture_meV_per_atom": 39}, "structure": {"cell": {"a": 7.435, "b": 3.805, "c": 10.087, "beta": 106.36}, "sites": [["Cu", "2e", 0.0938, 0.25, 0.0844], ["Ni", "2e", 0.5429, 0.25, 0.4285], ["Mn", "2e", 0.7017, 0.25, 0.7027], ["Te", "2e", 0.0745, 0.25, 0.8241], ["Te", "2e", 0.2338, 0.25, 0.4961], ["Te", "2e", 0.4572, 0.25, 0.1707]], "relaxed_in": "r²SCAN+rVV10", "before_relaxation": {"source": "a calculated one from the Open Quantum Materials Database", "space_group": "P2_1/m", "cell": {"a": 7.496, "b": 3.737, "c": 10.14, "beta": 106.76}, "sites": [["Cu", "2e", 0.0943, 0.25, 0.0855], ["Ni", "2e", 0.543, 0.25, 0.4295], ["Mn", "2e", 0.7103, 0.25, 0.7012], ["Te", "2e", 0.0787, 0.25, 0.822], ["Te", "2e", 0.226, 0.25, 0.4863], ["Te", "2e", 0.4544, 0.25, 0.1742]]}}, "notes_on_the_results": {"notes": ["Through its 4 Te, Cu shares edges with 2 Cu and 2 Mn, and corners with 2 Cu (Cu–Te–Cu 95°), 1 Ni and 1 Mn. Through its 4 Te, Ni shares edges with 2 Ni and 3 Mn, and corners with 1 Cu, 2 Ni (Ni–Te–Ni 99°) and 2 Mn. Through its 5 Te, Mn shares edges with 2 Cu, 3 Ni and 2 Mn, and corners with 1 Cu and 2 Ni.", "The strongest bonds, judged by their lengths, form layers, and the shortest contact between those is Te–Te at 3.82 Å.", "The formation energy is relative to fcc Cu, ferromagnetic fcc Ni, antiferromagnetic δ-Mn (lower in r²SCAN+rVV10 than its usual form) and trigonal Te.", "The MnTe in the mixture lies 12 meV per atom below its usual form, which is in space group P6_3/mmc (COD 1537607)."]}, "run_times": {"relaxation_and_ground_state": ["The learned potential PET-OMat, first guess at the structure, which DFT may not use (12 atoms): 10 s on 4 vCPUs (AMD EPYC).", "r²SCAN+rVV10 single point (12 atoms, 36 k-points, spin-polarised): 78 s on 4 vCPUs (AMD EPYC).", "r²SCAN+rVV10 relaxation, 5 runs (spin-polarised): from 42 s (12 atoms, 320 k-points, 4 steps) to 2.6 min (24 atoms, 160 k-points, 5 steps) on 16 vCPUs (AMD EPYC), summing to 6.8 min.", "r²SCAN+rVV10 single point, 22 runs (spin-polarised, light settings): from 13 s (12 atoms, 168 k-points) to 64 s (24 atoms, 84 k-points) on 16 vCPUs (AMD EPYC), summing to 13 min.", "r²SCAN+rVV10 single point with band energies (12 atoms, 320 k-points, bands at 252 k-points, spin-polarised): 57 s on 16 vCPUs (AMD EPYC).", "r²SCAN+rVV10 single point with density of states (12 atoms, 70 k-points, 560-point k-mesh for the density of states, spin-polarised): 32 s on 16 vCPUs (AMD EPYC).", "r²SCAN+rVV10+SOC single point with density of states (12 atoms, 70 k-points, 560-point k-mesh for the density of states): 96 s on 16 vCPUs (AMD EPYC).", "Together these used 6.2 vCPU-hours."]}}